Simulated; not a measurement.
{"formula": "Ca2AgSi2", "space_group": "C2/m", "property": "Bader charges", "method": {"name": "r²SCAN, with Bader's analysis of the density", "program": "our DFT code", "known_error": "In our tests on over 100 crystals, our DFT code's and VASP's mean charges of an element differed by 0.01 e in the median, and by about 0.3 e at most, in perchlorates, where our DFT code's match a calculation with all the electrons."}, "notes": ["Sites are numbered by element in the order of the structure's list, and are given only where an element's atoms differ by 0.05 e or more.", "A Bader charge is not an oxidation state: in a salt it's usually smaller, and in an alloy it also counts how the atoms share the space.", "Our own script averages the atoms' charges, and gives any maximum of the density on a bond between two like atoms of a non-metal or metalloid to those atoms.", "Electrons between the atoms, as in an electride, count as an atom's unless the density has a maximum there."], "structure": {"cell": {"a": 10.705, "b": 4.433, "c": 10.592, "beta": 118.67}, "sites": [["Ca", "4i", 0.0162, 0, 0.3279], ["Ca", "4i", 0.1898, 0, 0.106], ["Ag", "4i", 0.2692, 0, 0.6495], ["Si", "4i", 0.3744, 0, 0.4398], ["Si", "4i", 0.4862, 0, 0.1067]], "relaxed_in": "r²SCAN", "starting_structure": "a calculated one from the Alexandria database"}, "values": {"mean_charges_e": {"Ca": 1.37, "Ag": -0.66, "Si": -1.04}, "charges_of_unlike_sites_e": {"Si1": -0.69, "Si2": -1.39}, "mean_basin_volumes_Å3": {"Ca": 14.4, "Ag": 24.3, "Si": 28.5}}, "ground_state": {"method": "r²SCAN", "program": "our DFT code", "energy_above_hull_meV_per_atom": 12, "magnetic_order": "none"}, "run_times": {"this_property": ["Our DFT code, r²SCAN single point with Bader charges (10 atoms, 450 k-points): 13 s on 16 vCPUs (AMD EPYC)."]}}